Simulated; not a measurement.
{"formula": "OsBr3Cl", "space_group": "Cc", "property": "orbital make-up of the electronic states", "method": {"name": "r²SCAN+rVV10, with Löwdin's projections of the states", "program": "our DFT code", "known_error": "In our tests on 61 crystals, our DFT code and VASP agreed within 0.05 eV on a centre and 1 point on a share nine times in ten, but another choice of orbitals often changes a share by 10 to 60% of itself, and typically moves a centre by 0.1 eV, or by 0.3 for an early metal's d and 0.7 for a metal's p."}, "notes": ["Our DFT code projects the states on free atoms' orbitals, made orthogonal by Löwdin's method, and our own script averages over energy, so counts and shares are approximate.", "A shell's centre is the mean energy of the middle 80% of its filled states, over all its element's atoms, and its marks are the means around their 10% and 90% points. Its count includes its share of the bonds, so a formally empty shell has one too.", "Energies are from the valence-band top, and states are counted down to −12 eV, or −17 for Br 4p and Cl 3p. A shell may have gaps between its marks, so its centre is a mean and needn't be a level. Weight in a distant band can pull a mark far out, and the centre too.", "The shares of the highest filled and the lowest empty state are means over any states that are degenerate with them. Those within 0.3 eV can differ, since a flatter band nearby can outweigh that state.", "The rest of the states lies in shells that aren't named, such as most elements' outer s, or in no orbital, as between the atoms. Most metals' empty p shells aren't projected on, so their neighbours' counts and shares take in part of that weight.", "These states are calculated without spin–orbit coupling, which would split Br 4p and Os 5d.", "The remaining notes are on the crystal's structure and ground state.", "Without a U, the gap in r²SCAN+rVV10 of a compound with moments on an open d shell can be several times too narrow.", "The magnetic orders were compared without spin–orbit coupling, which is strong on Os, and can change which is lowest.", "r²SCAN+rVV10 can choose the wrong magnetic order, or give one to a crystal that really has none."], "caution": "The crystal's structure or ground state is in some doubt; see the notes after the results.", "values": {"filled_shells": {"Os 5d": {"electrons_per_atom": 6.3, "centre_eV": -3.28, "lower_mark_eV": -5.6, "upper_mark_eV": -0.4}, "Br 4p": {"electrons_per_atom": 5.2, "centre_eV": -3.24, "lower_mark_eV": -5.7, "upper_mark_eV": -1.1}, "Cl 3p": {"electrons_per_atom": 5.3, "centre_eV": -3.43, "lower_mark_eV": -5.6, "upper_mark_eV": -1.4}}, "shares_within_0.3_eV_of_the_valence_band_top_percent": {"Os 5d": 57, "Br 4p": 37, "Cl 3p": 4, "the rest": 2}, "shares_within_0.3_eV_of_the_conduction_band_bottom_percent": {"Os 5d": 65, "Br 4p": 18, "Cl 3p": 15, "the rest": 2}, "shares_of_the_highest_filled_state_percent": {"Os 5d": 59, "Br 4p": 37, "Cl 3p": 3, "the rest": 1}, "shares_of_the_lowest_empty_state_percent": {"Os 5d": 70, "Cl 3p": 15, "Br 4p": 13, "the rest": 2}}, "structure": {"cell": {"a": 7.191, "b": 14.333, "c": 6.245, "beta": 123.47}, "sites": [["Os", "4a", 0, 0.068, 0], ["Br", "4a", 0.2345, 0.0621, 0.478], ["Br", "4a", 0.2506, 0.1815, 1.0008], ["Br", "4a", 0.2717, 0.4365, 0.0167], ["Cl", "4a", 0.2692, 0.3257, 0.495]], "relaxed_in": "r²SCAN+rVV10", "starting_structure": "a calculated one from the Alexandria database"}, "ground_state": {"method": "r²SCAN+rVV10", "program": "our DFT code", "energy_above_hull_meV_per_atom": 45, "magnetic_order": "antiferromagnetic"}, "notes_on_the_results": {"notes": ["The remaining notes are on the crystal's structure and ground state.", "In its magnetic order, a distortion shifts atoms by up to 0.01 Å, which is averaged out in the structure that is given.", "By the formula's charges, its Os has four 5d electrons, and in an octahedron spin–orbit coupling usually leaves such an ion with no moment (J = 0). So the real crystal may well have no moments on Os, and no order of them. In our tests K₂OsBr₆ and Ba₂YIrO₆ kept their moments even with the coupling, though both are really non-magnetic (Warzanowski et al., doi:10.1103/PhysRevB.108.125120, 2023; and Hammerath et al., arXiv:1707.06027, 2017)."]}, "run_times": {"this_property": ["Our DFT code, r²SCAN+rVV10 single point with density of states (20 atoms, 60 k-points, 360-point k-mesh for the density of states, spin-polarised): 4.9 min on 16 vCPUs (Intel Xeon)."]}}